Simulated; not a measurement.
{"formula": "Ag2Nb4O11", "space_group": "R3c", "property": "infrared spectrum", "method": {"name": "r²SCAN, from the harmonic vibrations at Γ and the Born charges", "program": "dft", "known_error": "In our tests of r²SCAN on 200 measured infrared and Raman lines of 41 crystals, half of the frequencies were within 1.6% and nine in ten within 7%, soft ones worst, but no intensity was compared with a measurement."}, "notes": ["By symmetry, the optical modes are 16A1 + 33E, seen in both Raman and infrared spectra; and 17A2, seen in neither.", "Only a few kinds of bond are examined in naming a mode's motion, so it may also stretch others.", "The lines are at their harmonic, transverse frequencies. Stability away from Γ wasn't calculated. Intensities are areas, averaged over directions and for a mole of the formula as it's written. A relative one has the largest as 100, and is null where symmetry forbids the line. Brackets give the direction of the field that is absorbed. Only the main shares of the kinetic energy are given.", "The remaining notes are on the crystal's structure and ground state.", "A measured crystal that otherwise matches it is reported with a distortion to a lower symmetry, which the calculated one lacks.", "r²SCAN puts Cu's and Ag's filled d levels too high, so such a compound's gap is typically 0.8 to 1.5 eV too narrow, and can close."], "caution": "Some of these results are doubtful; see the notes after them.", "structure": {"cell": {"a": 6.208, "c": 37.245}, "sites": [["Ag", "6a", 0, 0, 0], ["Ag", "6a", 0, 0, 0.1585], ["Nb", "6a", 0, 0, 0.3272], ["Nb", "18b", 0.0038, 0.3663, 0.0795], ["O", "6a", 0, 0, 0.2405], ["O", "6a", 0, 0, 0.4263], ["O", "18b", 0.0356, 0.2772, 0.3634], ["O", "18b", 0.0833, 0.3878, 0.4685], ["O", "18b", 0.0856, 0.4176, 0.2484]], "relaxed_in": "r²SCAN", "starting_structure": "a calculated one from the Materials Project"}, "values": {"infrared_active_lines": 49, "strongest_line_cm-1": 156, "its_intensity_km_per_mol": 3237, "total_intensity_km_per_mol": 30934, "highest_polar_longitudinal_frequency_cm-1": 868, "lines": [{"frequency_cm-1": 40, "symmetry": "E (⊥ c)", "relative_intensity": 3, "raman_active": true, "kinetic_energy": "Ag 58%, Nb 31%"}, {"frequency_cm-1": 51, "symmetry": "A1 (∥ c)", "relative_intensity": 2, "raman_active": true, "kinetic_energy": "Ag 94%"}, {"frequency_cm-1": 52, "symmetry": "A2", "relative_intensity": null, "raman_active": false, "kinetic_energy": "Ag 99%"}, {"frequency_cm-1": 58, "symmetry": "E (⊥ c)", "relative_intensity": 5, "raman_active": true, "kinetic_energy": "Ag 57%, Nb 32%"}, {"frequency_cm-1": 60, "symmetry": "E (⊥ c)", "relative_intensity": 4, "raman_active": true, "kinetic_energy": "Ag 67%, Nb 24%"}, {"frequency_cm-1": 65, "symmetry": "A2", "relative_intensity": null, "raman_active": false, "kinetic_energy": "Ag 97%"}, {"frequency_cm-1": 67, "symmetry": "E (⊥ c)", "relative_intensity": 0, "raman_active": true, "kinetic_energy": "Ag 82%"}, {"frequency_cm-1": 70, "symmetry": "A1 (∥ c)", "relative_intensity": 2, "raman_active": true, "kinetic_energy": "Ag 75%, Nb 16%"}, {"frequency_cm-1": 71, "symmetry": "E (⊥ c)", "relative_intensity": 1, "raman_active": true, "kinetic_energy": "Ag 72%, Nb 23%"}, {"frequency_cm-1": 90, "symmetry": "E (⊥ c)", "relative_intensity": 10, "raman_active": true, "kinetic_energy": "Nb 68%, Ag 24%"}, {"frequency_cm-1": 141, "symmetry": "A2", "relative_intensity": null, "raman_active": false, "kinetic_energy": "O 96%"}, {"frequency_cm-1": 143, "symmetry": "A1 (∥ c)", "relative_intensity": 83, "raman_active": true, "kinetic_energy": "O 65%, Nb 34%"}, {"frequency_cm-1": 148, "symmetry": "A2", "relative_intensity": null, "raman_active": false, "kinetic_energy": "Nb 59%, O 40%"}, {"frequency_cm-1": 149, "symmetry": "E (⊥ c)", "relative_intensity": 27, "raman_active": true, "kinetic_energy": "O 56%, Nb 41%"}, {"frequency_cm-1": 156, "symmetry": "E (⊥ c)", "relative_intensity": 100, "raman_active": true, "kinetic_energy": "Nb 53%, O 43%"}, {"frequency_cm-1": 165, "symmetry": "E (⊥ c)", "relative_intensity": 2, "raman_active": true, "kinetic_energy": "Nb 55%, O 42%"}, {"frequency_cm-1": 171, "symmetry": "A1 (∥ c)", "relative_intensity": 8, "raman_active": true, "kinetic_energy": "O 95%"}, {"frequency_cm-1": 180, "symmetry": "E (⊥ c)", "relative_intensity": 8, "raman_active": true, "kinetic_energy": "O 86%"}, {"frequency_cm-1": 186, "symmetry": "A2", "relative_intensity": null, "raman_active": false, "kinetic_energy": "Nb 64%, O 35%"}, {"frequency_cm-1": 193, "symmetry": "E (⊥ c)", "relative_intensity": 7, "raman_active": true, "kinetic_energy": "O 78%, Nb 22%"}, {"frequency_cm-1": 195, "symmetry": "A1 (∥ c)", "relative_intensity": 17, "raman_active": true, "kinetic_energy": "O 65%, Nb 34%"}, {"frequency_cm-1": 206, "symmetry": "A1 (∥ c)", "relative_intensity": 7, "raman_active": true, "kinetic_energy": "Nb 64%, O 36%"}, {"frequency_cm-1": 211, "symmetry": "E (⊥ c)", "relative_intensity": 7, "raman_active": true, "kinetic_energy": "O 60%, Nb 40%"}, {"frequency_cm-1": 219, "symmetry": "E (⊥ c)", "relative_intensity": 8, "raman_active": true, "kinetic_energy": "O 67%, Nb 33%"}, {"frequency_cm-1": 226, "symmetry": "A2", "relative_intensity": null, "raman_active": false, "kinetic_energy": "O 67%, Nb 33%"}, {"frequency_cm-1": 244, "symmetry": "E (⊥ c)", "relative_intensity": 27, "raman_active": true, "kinetic_energy": "O 87%"}, {"frequency_cm-1": 248, "symmetry": "A2", "relative_intensity": null, "raman_active": false, "kinetic_energy": "Nb 56%, O 43%"}, {"frequency_cm-1": 262, "symmetry": "E (⊥ c)", "relative_intensity": 11, "raman_active": true, "kinetic_energy": "O 64%, Nb 36%"}, {"frequency_cm-1": 271, "symmetry": "A2", "relative_intensity": null, "raman_active": false, "kinetic_energy": "O 77%, Nb 23%"}, {"frequency_cm-1": 274, "symmetry": "A1 (∥ c)", "relative_intensity": 10, "raman_active": true, "kinetic_energy": "O 79%, Nb 21%"}, {"frequency_cm-1": 279, "symmetry": "E (⊥ c)", "relative_intensity": 7, "raman_active": true, "kinetic_energy": "O 85%"}, {"frequency_cm-1": 289, "symmetry": "A2", "relative_intensity": null, "raman_active": false, "kinetic_energy": "O 56%, Nb 44%"}, {"frequency_cm-1": 294, "symmetry": "E (⊥ c)", "relative_intensity": 2, "raman_active": true, "kinetic_energy": "O 85%"}, {"frequency_cm-1": 307, "symmetry": "A1 (∥ c)", "relative_intensity": 4, "raman_active": true, "kinetic_energy": "O 54%, Nb 46%"}, {"frequency_cm-1": 318, "symmetry": "E (⊥ c)", "relative_intensity": 24, "raman_active": true, "kinetic_energy": "O 89%"}, {"frequency_cm-1": 333, "symmetry": "E (⊥ c)", "relative_intensity": 45, "raman_active": true, "kinetic_energy": "O 56%, Nb 44%"}, {"frequency_cm-1": 341, "symmetry": "E (⊥ c)", "relative_intensity": 1, "raman_active": true, "kinetic_energy": "O 51%, Nb 49%"}, {"frequency_cm-1": 343, "symmetry": "A2", "relative_intensity": null, "raman_active": false, "kinetic_energy": "O 55%, Nb 45%"}, {"frequency_cm-1": 346, "symmetry": "A1 (∥ c)", "relative_intensity": 4, "raman_active": true, "kinetic_energy": "O 87%"}, {"frequency_cm-1": 349, "symmetry": "E (⊥ c)", "relative_intensity": 21, "raman_active": true, "kinetic_energy": "O 52%, Nb 48%"}, {"frequency_cm-1": 368, "symmetry": "A1 (∥ c)", "relative_intensity": 60, "raman_active": true, "kinetic_energy": "O 50%, Nb 50%", "motion": "stretches Nb–O"}, {"frequency_cm-1": 374, "symmetry": "E (⊥ c)", "relative_intensity": 2, "raman_active": true, "kinetic_energy": "O 88%"}, {"frequency_cm-1": 381, "symmetry": "A1 (∥ c)", "relative_intensity": 47, "raman_active": true, "kinetic_energy": "O 74%, Nb 26%"}, {"frequency_cm-1": 389, "symmetry": "E (⊥ c)", "relative_intensity": 8, "raman_active": true, "kinetic_energy": "O 87%", "motion": "stretches Nb–O"}, {"frequency_cm-1": 404, "symmetry": "A2", "relative_intensity": null, "raman_active": false, "kinetic_energy": "O 86%"}, {"frequency_cm-1": 412, "symmetry": "A2", "relative_intensity": null, "raman_active": false, "kinetic_energy": "O 95%"}, {"frequency_cm-1": 440, "symmetry": "A1 (∥ c)", "relative_intensity": 0, "raman_active": true, "kinetic_energy": "O 75%, Nb 24%"}, {"frequency_cm-1": 450, "symmetry": "E (⊥ c)", "relative_intensity": 50, "raman_active": true, "kinetic_energy": "O 96%", "motion": "stretches Nb–O"}, {"frequency_cm-1": 456, "symmetry": "E (⊥ c)", "relative_intensity": 81, "raman_active": true, "kinetic_energy": "O 96%", "motion": "stretches Nb–O"}, {"frequency_cm-1": 461, "symmetry": "A1 (∥ c)", "relative_intensity": 2, "raman_active": true, "kinetic_energy": "O 91%"}, {"frequency_cm-1": 462, "symmetry": "A2", "relative_intensity": null, "raman_active": false, "kinetic_energy": "O 90%"}, {"frequency_cm-1": 494, "symmetry": "A2", "relative_intensity": null, "raman_active": false, "kinetic_energy": "O 77%, Nb 22%"}, {"frequency_cm-1": 516, "symmetry": "E (⊥ c)", "relative_intensity": 82, "raman_active": true, "kinetic_energy": "O 96%", "motion": "stretches Nb–O"}, {"frequency_cm-1": 560, "symmetry": "E (⊥ c)", "relative_intensity": 27, "raman_active": true, "kinetic_energy": "O 89%", "motion": "stretches Nb–O"}, {"frequency_cm-1": 569, "symmetry": "A1 (∥ c)", "relative_intensity": 60, "raman_active": true, "kinetic_energy": "O 97%", "motion": "stretches Nb–O"}, {"frequency_cm-1": 574, "symmetry": "A2", "relative_intensity": null, "raman_active": false, "kinetic_energy": "O 99%", "motion": "stretches Nb–O"}, {"frequency_cm-1": 575, "symmetry": "A1 (∥ c)", "relative_intensity": 38, "raman_active": true, "kinetic_energy": "O 99%", "motion": "stretches Nb–O"}, {"frequency_cm-1": 622, "symmetry": "E (⊥ c)", "relative_intensity": 24, "raman_active": true, "kinetic_energy": "O 94%", "motion": "stretches Nb–O"}, {"frequency_cm-1": 638, "symmetry": "E (⊥ c)", "relative_intensity": 1, "raman_active": true, "kinetic_energy": "O 92%", "motion": "stretches Nb–O"}, {"frequency_cm-1": 661, "symmetry": "E (⊥ c)", "relative_intensity": 5, "raman_active": true, "kinetic_energy": "O 97%", "motion": "stretches Nb–O"}, {"frequency_cm-1": 673, "symmetry": "E (⊥ c)", "relative_intensity": 0, "raman_active": true, "kinetic_energy": "O 94%", "motion": "stretches Nb–O"}, {"frequency_cm-1": 783, "symmetry": "A2", "relative_intensity": null, "raman_active": false, "kinetic_energy": "O 93%", "motion": "stretches Nb–O"}, {"frequency_cm-1": 853, "symmetry": "E (⊥ c)", "relative_intensity": 3, "raman_active": true, "kinetic_energy": "O 99%", "motion": "stretches Nb–O"}, {"frequency_cm-1": 854, "symmetry": "E (⊥ c)", "relative_intensity": 4, "raman_active": true, "kinetic_energy": "O 99%", "motion": "stretches Nb–O"}, {"frequency_cm-1": 854, "symmetry": "A1 (∥ c)", "relative_intensity": 4, "raman_active": true, "kinetic_energy": "O 98%", "motion": "stretches Nb–O"}, {"frequency_cm-1": 869, "symmetry": "A2", "relative_intensity": null, "raman_active": false, "kinetic_energy": "O 90%", "motion": "stretches Nb–O"}]}, "ground_state": {"method": "r²SCAN", "program": "dft", "energy_above_hull_meV_per_atom": 5, "magnetic_order": "none"}, "notes_on_the_results": {"notes": ["The second strongest line, at 143 cm⁻¹, is 83% as strong as the strongest, so a small error could make them change places.", "The Born charges, as means over directions and each element's atoms, are 1.53 for Ag, 7.39 for Nb and −2.97 for O. A line's dipole needn't follow from the mean Born charges, since their principal values run from −5.62 to −1.16 for O.", "In this method a strain lowers the structure's energy, so it is mechanically unstable, and these values are for it undistorted."]}, "run_times": {"this_property": ["r²SCAN DFPT Γ-point phonons, permittivity and Born charges with their ground state (34 atoms, 49 k-points, further k-points of its own for the field's response): 4.0 min on 16 vCPUs (Intel Xeon)."]}}